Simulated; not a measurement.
{"series": "Binding of C₆H₅O⁻, to give M(III) with 1 × phenolate, at a net charge of +2", "what_changes": "the element M", "about": "These values are gathered from the members' own records, and the series may have further members that aren't given here. A pair of members is compared in the methods that have both. The methods disagree on it if two put it in opposite orders, each by more than any stated margin, and it's otherwise too close to tell if one is within that margin. Signs are counted likewise. A percentage is null where the mean size is within the margin. Agreement between methods doesn't show that they're right.", "quantities": [{"quantity": "log₁₀ K of binding, with 12 outer waters", "methods_and_checks": ["Single points in def2-TZVPD and SMD water, with any CCSD(T) in a local approximation (DLPNO) and near its basis limit, on B3LYP-D4's structures and vibrations of the lowest forms that a learned potential proposed, at 25 °C. Any CCSD(T) has ωB97M-V's outer waters. All methods share their arrangements, which scatter by about 6 kJ/mol a solute, so small differences between members may be chance. Against 553 binding constants that were measured, or follow from measured constants, ωB97M-V's values with 12 outer waters were 2.5 powers of ten off on average (50% of their mean size), with a mean error of +1.8. The other methods' average misses were: PBE0-D3(BJ) 3.3, r²SCAN-D4 2.9, CCSD(T) 2.5 (on 131). Between like-charged cases that differ only in the ion or the ligand, the 2741 changes were off by 67% of their measured mean size, and 92% of the 1754 of a power of ten or more had the right sign. Within one oxidation state, the 2708 changes were off by 67% of their measured mean size, and 92% of the 1736 of a power of ten or more had the right sign. The check of ωB97M-V, whose marks were 2 powers of ten, 50% and 85%, was missed."], "members": [{"member": "Al", "note": "[Al(H₂O)₆]³⁺ + C₆H₅O⁻ ⇌ [Al(C₆H₅O)(H₂O)₅]²⁺ + H₂O.", "ωB97M-V": 4.1, "PBE0-D3(BJ)": 4.3, "r²SCAN-D4": 2.5, "CCSD(T)": 4.0}, {"member": "Fe", "note": "[Fe(H₂O)₆]³⁺ + C₆H₅O⁻ ⇌ [Fe(C₆H₅O)(H₂O)₅]²⁺ + H₂O.", "ωB97M-V": 5.3, "PBE0-D3(BJ)": 6.1, "r²SCAN-D4": 6.6}, {"member": "Ga", "note": "[Ga(H₂O)₆]³⁺ + C₆H₅O⁻ ⇌ [Ga(C₆H₅O)(H₂O)₅]²⁺ + H₂O.", "ωB97M-V": 5.5, "PBE0-D3(BJ)": 5.1, "r²SCAN-D4": 3.6, "CCSD(T)": 6.5}, {"member": "Ru", "note": "[Ru(H₂O)₆]³⁺ + C₆H₅O⁻ ⇌ [Ru(C₆H₅O)(H₂O)₅]²⁺ + H₂O.", "ωB97M-V": 10.6, "PBE0-D3(BJ)": 10.0, "r²SCAN-D4": 9.3}, {"member": "In", "note": "[In(H₂O)₆]³⁺ + C₆H₅O⁻ ⇌ [In(C₆H₅O)(H₂O)₅]²⁺ + H₂O.", "ωB97M-V": 6.9, "PBE0-D3(BJ)": 6.7, "r²SCAN-D4": 5.1, "CCSD(T)": 7.7}], "agreement": {"margin": 0.5, "all methods": {"on_each_member's_sign": {"agree": 5, "disagree": 0}, "on_each_pair's_order": {"agree": 8, "disagree": 1, "too_close_to_tell": 1}}, "PBE0-D3(BJ) against ωB97M-V": {"on_each_member's_sign": {"agree": 5, "disagree": 0}, "on_each_pair's_order": {"agree": 9, "disagree": 0, "too_close_to_tell": 1}, "mean_difference": -0.04, "mean_absolute_difference_as_percent_of_the_mean_size": 6.8, "mean_absolute_difference_in_changes_between_members_as_percent_of_their_mean_size": 23.3}, "r²SCAN-D4 against ωB97M-V": {"on_each_member's_sign": {"agree": 5, "disagree": 0}, "on_each_pair's_order": {"agree": 8, "disagree": 1, "too_close_to_tell": 1}, "mean_difference": -1.06, "mean_absolute_difference_as_percent_of_the_mean_size": 24.4, "mean_absolute_difference_in_changes_between_members_as_percent_of_their_mean_size": 47.3}, "CCSD(T) against ωB97M-V": {"on_each_member's_sign": {"agree": 3, "disagree": 0}, "on_each_pair's_order": {"agree": 3, "disagree": 0}, "mean_difference": 0.567, "mean_absolute_difference_as_percent_of_the_mean_size": 11.5, "mean_absolute_difference_in_changes_between_members_as_percent_of_their_mean_size": 39.3}}}, {"quantity": "log₁₀ K of binding, with no outer waters", "methods_and_checks": ["Single points in def2-TZVPD and SMD water, with any CCSD(T) in a local approximation (DLPNO) and near its basis limit, on B3LYP-D4's structures and vibrations of the lowest forms that a learned potential proposed, at 25 °C. Each species' form was chosen by ωB97M-V, allowing for outer waters, and so needn't be its lowest without them, or in another method. Against 553 binding constants that were measured, or follow from measured constants, ωB97M-V's values with no outer waters were 9.3 powers of ten off on average (185% of their mean size), with a mean error of +9.3. The other methods' average misses were: PBE0-D3(BJ) 10.0, r²SCAN-D4 10.1, LC-ωPBE-D3(BJ) 10.4, CCSD(T) 9.1 (on 188). Between like-charged cases that differ only in the ion or the ligand, the 2741 changes were off by 121% of their measured mean size, and 93% of the 1754 of a power of ten or more had the right sign. Within one oxidation state, the 2708 changes were off by 120% of their measured mean size, and 93% of the 1736 of a power of ten or more had the right sign. The check of ωB97M-V, whose marks were 2 powers of ten, 50% and 85%, was missed."], "members": [{"member": "Al", "note": "[Al(H₂O)₆]³⁺ + C₆H₅O⁻ ⇌ [Al(C₆H₅O)(H₂O)₅]²⁺ + H₂O.", "ωB97M-V": 16.7, "PBE0-D3(BJ)": 16.3, "r²SCAN-D4": 15.5, "LC-ωPBE-D3(BJ)": 17.0, "CCSD(T)": 16.7}, {"member": "Fe", "note": "[Fe(H₂O)₆]³⁺ + C₆H₅O⁻ ⇌ [Fe(C₆H₅O)(H₂O)₅]²⁺ + H₂O.", "ωB97M-V": 22.5, "PBE0-D3(BJ)": 25.1, "r²SCAN-D4": 26.8, "LC-ωPBE-D3(BJ)": 24.5}, {"member": "Ga", "note": "[Ga(H₂O)₆]³⁺ + C₆H₅O⁻ ⇌ [Ga(C₆H₅O)(H₂O)₅]²⁺ + H₂O.", "ωB97M-V": 17.0, "PBE0-D3(BJ)": 16.6, "r²SCAN-D4": 15.9, "LC-ωPBE-D3(BJ)": 17.3, "CCSD(T)": 18.0}, {"member": "Ru", "note": "[Ru(H₂O)₆]³⁺ + C₆H₅O⁻ ⇌ [Ru(C₆H₅O)(H₂O)₅]²⁺ + H₂O.", "ωB97M-V": 21.9, "PBE0-D3(BJ)": 22.3, "r²SCAN-D4": 23.0, "LC-ωPBE-D3(BJ)": 21.6}, {"member": "In", "note": "[In(H₂O)₆]³⁺ + C₆H₅O⁻ ⇌ [In(C₆H₅O)(H₂O)₅]²⁺ + H₂O.", "ωB97M-V": 15.3, "PBE0-D3(BJ)": 15.0, "r²SCAN-D4": 14.5, "LC-ωPBE-D3(BJ)": 15.4, "CCSD(T)": 16.1}], "agreement": {"margin": 0.5, "all methods": {"on_each_member's_sign": {"agree": 5, "disagree": 0}, "on_each_pair's_order": {"agree": 9, "disagree": 0, "too_close_to_tell": 1}}, "PBE0-D3(BJ) against ωB97M-V": {"on_each_member's_sign": {"agree": 5, "disagree": 0}, "on_each_pair's_order": {"agree": 9, "disagree": 0, "too_close_to_tell": 1}, "mean_difference": 0.38, "mean_absolute_difference_as_percent_of_the_mean_size": 4.4, "mean_absolute_difference_in_changes_between_members_as_percent_of_their_mean_size": 34.7}, "r²SCAN-D4 against ωB97M-V": {"on_each_member's_sign": {"agree": 5, "disagree": 0}, "on_each_pair's_order": {"agree": 9, "disagree": 0, "too_close_to_tell": 1}, "mean_difference": 0.46, "mean_absolute_difference_as_percent_of_the_mean_size": 9.1, "mean_absolute_difference_in_changes_between_members_as_percent_of_their_mean_size": 67.3}, "LC-ωPBE-D3(BJ) against ωB97M-V": {"on_each_member's_sign": {"agree": 5, "disagree": 0}, "on_each_pair's_order": {"agree": 9, "disagree": 0, "too_close_to_tell": 1}, "mean_difference": 0.48, "mean_absolute_difference_as_percent_of_the_mean_size": 3.2, "mean_absolute_difference_in_changes_between_members_as_percent_of_their_mean_size": 24.5}, "CCSD(T) against ωB97M-V": {"on_each_member's_sign": {"agree": 3, "disagree": 0}, "on_each_pair's_order": {"agree": 2, "disagree": 0, "too_close_to_tell": 1}, "mean_difference": 0.6, "mean_absolute_difference_as_percent_of_the_mean_size": 3.7, "mean_absolute_difference_in_changes_between_members_as_percent_of_their_mean_size": 58.8}}}, {"quantity": "the product's shortest bond from the centre to that ligand, in Å", "methods_and_checks": ["B3LYP-D4 in C-PCM water, with no outer waters. Each species' form was chosen by ωB97M-V, allowing for outer waters, and so needn't be its lowest without them, or in another method."], "members": [{"member": "Al", "note": "In [Al(C₆H₅O)(H₂O)₅]²⁺.", "B3LYP-D4": 1.773}, {"member": "Fe", "note": "In [Fe(C₆H₅O)(H₂O)₅]²⁺.", "B3LYP-D4": 1.876}, {"member": "Ga", "note": "In [Ga(C₆H₅O)(H₂O)₅]²⁺.", "B3LYP-D4": 1.863}, {"member": "Ru", "note": "In [Ru(C₆H₅O)(H₂O)₅]²⁺.", "B3LYP-D4": 1.929}, {"member": "In", "note": "In [In(C₆H₅O)(H₂O)₅]²⁺.", "B3LYP-D4": 2.066}]}]}